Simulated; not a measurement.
{"formula": "LiSrSbS3", "space_group": "P2_1/c", "property": "Mössbauer parameters", "of": {"nucleus": "121Sb"}, "method": {"name": "r²SCAN", "program": "dft", "known_error": "In our tests its isomer shifts missed 16 measured ones by 0.5 mm/s on average, and its quadrupole couplings missed 83 measured ones of various elements, three of them Sb's, by 10% in the median."}, "notes": ["The parameters are for atoms at rest. Velocities are for the γ ray of 37.13 keV. The coupling is eQVzz, for the ground level's tabulated quadrupole moment Q of −543 mb (Stone, IAEA, INDC(NDS)-0833, 2021).", "The isomer shift is against InSb, from the density at the nucleus by a straight line that is fitted to the measured shifts of 16 sites. In our tests that line put InSb itself at +0.47 mm/s, and not at zero. How well it ranks similar crystals hasn't been tested.", "Spin–orbit coupling is left out, which can move the gradients at and beside Sb. In our tests it moved some heavy elements' by next to nothing, and Bi's in Bi₂Se₃ by over half.", "The remaining notes are on the crystal's structure and ground state.", "The gap in r²SCAN is typically 20 to 30% too narrow, by our tests."], "structure": {"cell": {"a": 5.999, "b": 12.4, "c": 7.974, "beta": 90.68}, "sites": [["Li", "4e", 0.2605, 0.2297, 0.1444], ["Sr", "4e", 0.2554, 0.5758, 0.1523], ["Sb", "4e", 0.2311, 0.5929, 0.6505], ["S", "4e", 0.1694, 0.1228, 0.8617], ["S", "4e", 0.2409, 0.0658, 0.3442], ["S", "4e", 0.3194, 0.7292, 0.8663]], "relaxed_in": "r²SCAN", "starting_structure": "a measured one from the Crystallography Open Database"}, "values": {"sites": {"Sb": {"isomer_shift_mm_per_s": -3.89, "quadrupole_coupling_mm_per_s": 10.43, "Vzz_1e21_V_per_m2": -23.8, "asymmetry": 0.34, "Vzz_axis": "at 51° to its shortest bond (to S)"}}}, "ground_state": {"method": "r²SCAN", "program": "dft", "energy_above_hull_meV_per_atom": 1, "magnetic_order": "none"}, "notes_on_the_results": {"notes": ["By Löwdin's projections, Sb's valence shell holds 1.73 s and 2.47 p electrons, of which the p orbital along the axis of Vzz holds 0.99 electrons, and the two across it 0.74 each on average. These counts move charge from anions to cations, so they compare only between sites with like neighbours, and to about 0.03 electron. In our tests such counts followed large changes of a gradient, but not always those of about 10%. In a few test crystals an s electron was worth about −19 mm/s of shift, and a p electron +1."]}, "run_times": {"this_property": ["r²SCAN single point with electric field gradients (24 atoms, 84 k-points): 15 s on 16 vCPUs (AMD EPYC).", "r²SCAN single point (24 atoms, 84 k-points): 19 s on 16 vCPUs (AMD EPYC).", "Together these used 9.1 vCPU-minutes."]}}